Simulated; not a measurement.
{"material": "amorphous SiO₂/largely crystalline HfO₂ with an oxide layer of 75% Nb and 25% Lu", "family": "dipole layers between amorphous silica and largely crystalline hafnia", "design": {"dopant": "Lu", "codopant": "Nb", "share": 75}, "added_cations_1e14_per_cm2": {"Lu": 1.81, "Nb": 5.44}, "method": "Learned potentials made this structure. NEP89 quenched the two films, and PET-MAD relaxed them, and then, with every mass set to 25 u, melted the middle of the stack at 5000 K, held it at 3200 K for 4.5 ps, cooled it to 1400 K in 9 ps and then to 100 K, and relaxed it. r²SCAN at 500 eV (PAW, Γ point, dipole correction) then relaxed it for up to 12 steps, towards 0.12 eV/Å. Atoms tagged 0 stayed where the potentials put them, and those tagged 2 moved as one body. The undoped stacks' and crystalline oxides' values were calculated beforehand in the DFT code, with the same PAW files. A threshold shift is the vacuum step of a blank, which is the same stack with a layer of HfO₂, less this stack's.", "check_against_measurements": "This method missed its check: for six elements, differences between mean shifts were 0.32 V off, where 0.25 was allowed and predicting no change gives 0.44. That supports a large change's direction, and not its size. The other quantities are unchecked. No measured shift was compared for Lu. No measured shift was compared for Nb.", "limits": "There is no silicon channel, gate metal or fixed charge, and the layer was put at the interface by hand. The potentials have no explicit long-range electrostatics. PET-MAD's energies favour large dipoles more than r²SCAN's do, so it probably exaggerates differences between layers. The slab's free faces can set its gap. The melt's height is fixed by an assumed volume for each oxide, which the added thickness mostly repeats.", "note": "This is one small glass. Its step scatters from glass to glass by 0.6 to 1.2 V, depending on the layer, so only the mean of many is a prediction. A state's shares are as the DFT code divides it among the atoms, and another division would give other shares.", "zero_of_the_shifts": "The blank only adds HfO₂ to HfO₂, which should shift nothing, yet its vacuum step lies 0.26 ± 0.05 V from that of the stack with no layer, for an unknown cause. So the zero of these shifts is unsure by about that much, and those from the blank were mostly more negative than the measured ones. This layer's mean shift is negative from the blank and positive from the stack with no layer, so the calculation doesn't show which way it moves a threshold.", "threshold_shift_of_all_cells_V": {"mean": -0.07, "standard_error": 0.066, "cells": 128, "mean_from_the_stack_with_no_layer": 0.194}, "r2SCAN": {"vacuum_step_hafnia_less_silica_eV": -1.838, "slab_gap_eV": 3.302, "highest_filled_state_shares": {"O": 0.95, "Si": 0.0, "Hf": 0.05, "Nb": 0.0, "Lu": 0.0}, "lowest_empty_state_shares": {"O": 0.32, "Si": 0.0, "Hf": 0.04, "Nb": 0.63, "Lu": 0.01}, "threshold_shift_V": -0.019, "largest_force_left_eV_per_angstrom": 0.102, "dopants": {"Lu": {"effective_coordination_number": 4.46, "oxygen_bond_angstrom": 2.148, "share_of_its_oxygens_on_Si": 0.4, "share_of_its_oxygens_on_Hf": 0.7}, "Nb": {"effective_coordination_number": 4.85, "oxygen_bond_angstrom": 1.924, "share_of_its_oxygens_on_Si": 0.24, "share_of_its_oxygens_on_Hf": 0.56}}, "Si_O_Si_bridges": 42, "oxygens_on_one_Si": 12, "O_O_bonds": 0}, "structure_from_the_learned_potentials": {"cell_angstrom": [10.5, 10.5, 30.0], "elements": "O O Si O Si O O O O O Si Si O O O O O O O Si O O Si O O O O O Si O O O O Si O Si O Si O O Si O O O Si O O O Si O Si Si Si Si Si O O O O O O O O O Si Si Si Si O Si O Si Hf O O O Hf Hf O O O O O O Hf Hf O O O O O O O O O O O O O O O Hf Hf O O Hf Hf O O Hf Hf O O O Hf O O Hf Hf Hf O Hf O O O O O Hf O O Hf Hf O Hf O O O O Hf Hf O O Hf Hf O O O O O O O Nb Nb Nb O O Nb Lu Nb O O O O O Lu O O Nb O O", "tags": "00010011011110000011101100110101000001010110010010111111110011111000000011221221212122212111122122222211211112222122112211212112221121111212111211111111111111111111111111", "positions_angstrom": [[3.497, 2.172, 6.416], [4.709, 10.22, 8.743], [0.591, 2.062, 8.778], [7.406, 2.528, 9.522], [2.102, 1.363, 6.426], [1.678, 7.81, 5.319], [0.792, 2.168, 10.359], [2.965, 3.177, 11.575], [9.574, 1.588, 8.435], [8.684, 0.366, 10.57], [6.778, 3.963, 9.889], [9.049, 5.388, 11.624], [5.472, 3.862, 10.829], [1.025, 2.388, 5.761], [9.637, 4.157, 6.509], [4.038, 8.484, 5.97], [7.383, 0.137, 8.385], [5.687, 0.768, 6.576], [4.76, 7.452, 11.001], [4.042, 4.363, 11.415], [9.965, 6.172, 10.557], [10.448, 8.305, 9.051], [4.531, 1.007, 9.71], [7.9, 4.672, 10.78], [1.365, 6.654, 7.699], [8.922, 6.267, 8.13], [8.234, 8.139, 10.168], [2.327, 7.749, 9.963], [2.509, 8.99, 6.076], [0.166, 7.421, 16.986], [2.26, 10.498, 5.551], [3.052, 0.949, 10.285], [4.19, 7.248, 8.347], [8.236, 1.189, 9.253], [9.948, 6.637, 5.784], [6.011, 10.142, 7.718], [7.526, 5.428, 6.09], [3.729, 6.935, 9.874], [5.747, 3.474, 6.491], [4.449, 9.518, 12.489], [4.978, 2.168, 7.031], [9.607, 9.246, 12.321], [9.822, 4.279, 12.572], [4.911, 2.234, 8.674], [9.001, 5.64, 6.638], [6.998, 9.552, 11.989], [5.216, 6.1, 6.451], [1.629, 1.094, 7.975], [9.097, 3.618, 13.866], [0.963, 3.523, 8.138], [4.61, 7.916, 12.548], [9.34, 7.188, 9.427], [5.727, 10.486, 12.265], [2.113, 1.84, 11.261], [8.432, 9.38, 11.246], [3.477, 5.386, 10.265], [3.353, 7.319, 13.4], [9.216, 1.981, 13.95], [6.573, 4.87, 8.544], [2.074, 9.091, 7.629], [5.863, 0.773, 13.672], [5.527, 0.975, 10.997], [7.605, 4.232, 13.979], [10.101, 10.382, 18.675], [5.488, 0.454, 15.212], [6.244, 4.941, 6.937], [4.938, 7.596, 6.979], [1.471, 7.997, 8.624], [6.199, 8.6, 7.251], [1.042, 6.544, 6.1], [1.518, 5.007, 5.816], [0.704, 3.779, 6.536], [10.012, 9.341, 20.548], [1.472, 9.412, 16.886], [6.376, 6.612, 22.866], [9.876, 4.09, 22.676], [5.62, 8.982, 17.667], [8.126, 5.497, 23.158], [8.121, 9.376, 24.612], [9.535, 10.272, 15.664], [6.376, 4.088, 22.675], [9.851, 2.887, 19.963], [2.875, 6.612, 22.868], [3.028, 7.056, 16.001], [4.625, 5.498, 23.158], [1.124, 0.25, 23.144], [8.129, 6.937, 24.678], [8.359, 1.906, 17.373], [9.874, 1.369, 22.858], [4.62, 5.028, 21.124], [7.971, 5.165, 21.062], [2.149, 4.539, 14.738], [8.334, 10.48, 20.982], [4.623, 9.377, 24.616], [4.625, 6.937, 24.682], [6.454, 8.728, 19.579], [6.372, 9.34, 22.663], [4.623, 4.123, 24.627], [9.875, 6.615, 22.856], [4.623, 1.682, 24.673], [9.876, 9.343, 22.661], [6.376, 8.087, 24.249], [6.272, 4.09, 20.539], [3.188, 6.104, 18.886], [2.875, 9.338, 22.662], [9.796, 4.736, 20.417], [6.465, 2.28, 17.782], [1.35, 8.41, 19.656], [1.607, 1.04, 12.522], [1.124, 5.498, 23.157], [9.876, 8.085, 24.244], [1.126, 4.124, 24.629], [1.124, 1.681, 24.675], [3.88, 0.012, 15.469], [2.875, 8.086, 24.249], [2.874, 1.364, 22.857], [1.073, 5.484, 20.99], [0.836, 1.759, 19.342], [9.875, 2.831, 24.256], [6.375, 2.83, 24.255], [6.298, 5.675, 19.28], [9.732, 1.865, 16.054], [8.124, 4.123, 24.631], [9.108, 7.647, 20.446], [2.873, 4.088, 22.673], [5.137, 3.667, 18.682], [9.068, 5.555, 18.702], [4.623, 0.248, 23.143], [1.12, 6.936, 24.679], [6.374, 1.365, 22.86], [6.427, 0.159, 20.355], [2.83, 4.816, 20.313], [8.124, 1.681, 24.677], [2.828, 9.752, 20.043], [1.132, 0.274, 20.912], [4.518, 0.072, 20.963], [3.735, 8.782, 18.374], [1.124, 9.376, 24.615], [2.148, 7.4, 17.755], [8.125, 0.251, 23.143], [5.456, 5.674, 15.245], [6.12, 7.078, 17.399], [7.689, 7.121, 19.212], [2.875, 2.83, 24.253], [6.985, 4.271, 16.988], [6.765, 2.2, 20.008], [2.435, 0.561, 18.611], [8.34, 6.418, 12.651], [6.2, 9.671, 15.887], [5.886, 0.395, 18.399], [1.166, 5.15, 17.412], [7.121, 6.139, 14.095], [2.127, 3.846, 16.492], [5.524, 5.236, 17.458], [3.78, 4.693, 16.659], [8.37, 8.397, 17.751], [9.943, 9.214, 17.148], [10.464, 0.273, 13.384], [3.634, 5.85, 14.61], [5.932, 7.456, 13.378], [5.772, 1.812, 16.011], [3.186, 2.27, 16.801], [2.206, 3.113, 19.658], [9.841, 3.881, 15.356], [9.575, 5.61, 16.701], [8.209, 6.671, 15.412], [0.688, 2.41, 17.361], [2.425, 0.575, 16.476], [1.145, 1.086, 15.223], [4.241, 4.96, 12.913]]}, "structure_after_r2SCAN": {"cell_angstrom": [10.5, 10.5, 30.0], "elements": "O O Si O Si O O O O O Si Si O O O O O O O Si O O Si O O O O O Si O O O O Si O Si O Si O O Si O O O Si O O O Si O Si Si Si Si Si O O O O O O O O O Si Si Si Si O Si O Si Hf O O O Hf Hf O O O O O O Hf Hf O O O O O O O O O O O O O O O Hf Hf O O Hf Hf O O Hf Hf O O O Hf O O Hf Hf Hf O Hf O O O O O Hf O O Hf Hf O Hf O O O O Hf Hf O O Hf Hf O O O O O O O Nb Nb Nb O O Nb Lu Nb O O O O O Lu O O Nb O O", "tags": "00010011011110000011101100110101000001010110010010111111110011111000000011221221212122212111122122222211211112222122112211212112221121111212111211111111111111111111111111", "positions_angstrom": [[3.497, 2.172, 6.416], [4.709, 10.22, 8.743], [0.591, 2.062, 8.778], [7.426, 2.538, 9.541], [2.102, 1.363, 6.426], [1.678, 7.81, 5.319], [0.8, 2.164, 10.36], [2.955, 3.218, 11.59], [9.574, 1.588, 8.435], [8.68, 0.37, 10.575], [6.772, 3.966, 9.887], [9.022, 5.44, 11.597], [5.458, 3.848, 10.818], [1.025, 2.388, 5.761], [9.637, 4.157, 6.509], [4.038, 8.484, 5.97], [7.383, 0.137, 8.385], [5.687, 0.768, 6.576], [4.772, 7.517, 10.976], [4.047, 4.388, 11.41], [9.962, 6.196, 10.54], [10.448, 8.305, 9.051], [4.545, 1.01, 9.706], [7.863, 4.714, 10.785], [1.365, 6.654, 7.699], [8.922, 6.267, 8.13], [8.223, 8.154, 10.153], [2.325, 7.765, 9.966], [2.509, 8.99, 6.076], [0.143, 7.548, 16.979], [2.26, 10.498, 5.551], [3.08, 0.975, 10.313], [4.19, 7.248, 8.347], [8.236, 1.189, 9.253], [9.948, 6.637, 5.784], [6.011, 10.142, 7.718], [7.526, 5.428, 6.09], [3.732, 6.964, 9.871], [5.747, 3.474, 6.491], [4.464, 9.59, 12.488], [4.978, 2.168, 7.031], [9.626, 9.246, 12.298], [9.813, 4.349, 12.54], [4.911, 2.234, 8.674], [9.001, 5.64, 6.638], [7.017, 9.554, 12.014], [5.216, 6.1, 6.451], [1.629, 1.094, 7.975], [9.081, 3.679, 13.818], [0.963, 3.523, 8.138], [4.586, 7.986, 12.513], [9.331, 7.203, 9.411], [5.765, 10.527, 12.25], [2.124, 1.868, 11.266], [8.436, 9.381, 11.24], [3.49, 5.419, 10.272], [3.283, 7.382, 13.291], [9.216, 2.047, 13.902], [6.573, 4.87, 8.544], [2.074, 9.091, 7.629], [5.905, 0.879, 13.618], [5.578, 0.979, 10.96], [7.589, 4.298, 13.937], [10.092, 10.55, 18.595], [5.538, 0.598, 15.166], [6.244, 4.941, 6.937], [4.938, 7.596, 6.979], [1.471, 7.997, 8.624], [6.199, 8.6, 7.251], [1.042, 6.544, 6.1], [1.518, 5.007, 5.816], [0.704, 3.779, 6.536], [10.055, 9.569, 20.491], [1.451, 9.54, 16.838], [6.417, 6.863, 22.801], [9.917, 4.34, 22.611], [5.655, 9.148, 17.609], [8.167, 5.748, 23.093], [8.163, 9.627, 24.547], [9.536, 10.369, 15.604], [6.417, 4.339, 22.609], [9.879, 3.095, 19.918], [2.917, 6.863, 22.802], [3.064, 7.196, 15.939], [4.666, 5.749, 23.093], [1.165, 0.5, 23.079], [8.17, 7.188, 24.613], [8.383, 2.017, 17.304], [9.916, 1.62, 22.793], [4.67, 5.251, 21.052], [8.007, 5.405, 21.003], [2.172, 4.718, 14.685], [8.37, 10.704, 20.924], [4.664, 9.628, 24.551], [4.667, 7.187, 24.616], [6.46, 8.895, 19.544], [6.414, 9.591, 22.597], [4.665, 4.374, 24.562], [9.917, 6.866, 22.791], [4.664, 1.932, 24.608], [9.917, 9.594, 22.595], [6.417, 8.338, 24.183], [6.315, 4.289, 20.479], [3.17, 6.325, 18.862], [2.917, 9.589, 22.597], [9.839, 4.939, 20.376], [6.507, 2.429, 17.734], [1.38, 8.631, 19.634], [1.632, 1.074, 12.541], [1.165, 5.748, 23.092], [9.917, 8.336, 24.178], [1.167, 4.374, 24.564], [1.166, 1.932, 24.61], [3.942, 0.109, 15.398], [2.917, 8.337, 24.184], [2.916, 1.615, 22.791], [1.117, 5.696, 20.934], [0.861, 1.983, 19.256], [9.916, 3.082, 24.191], [6.416, 3.081, 24.189], [6.355, 5.838, 19.202], [9.767, 1.967, 16.0], [8.165, 4.374, 24.565], [9.14, 7.883, 20.395], [2.915, 4.339, 22.608], [5.174, 3.837, 18.624], [9.107, 5.76, 18.675], [4.665, 0.499, 23.077], [1.162, 7.187, 24.613], [6.416, 1.615, 22.795], [6.456, 0.336, 20.303], [2.868, 5.013, 20.265], [8.166, 1.932, 24.611], [2.862, 9.962, 19.965], [1.173, 0.52, 20.837], [4.542, 0.304, 20.904], [3.743, 8.999, 18.276], [1.165, 9.627, 24.55], [2.164, 7.574, 17.668], [8.166, 0.502, 23.078], [5.47, 5.702, 15.233], [6.048, 7.234, 17.327], [7.716, 7.307, 19.197], [2.916, 3.081, 24.187], [7.068, 4.424, 16.95], [6.795, 2.39, 19.952], [2.428, 0.75, 18.524], [8.3, 6.49, 12.603], [6.284, 9.842, 15.848], [5.93, 0.558, 18.352], [1.174, 5.3, 17.357], [7.121, 6.2, 14.069], [2.14, 3.997, 16.438], [5.57, 5.372, 17.385], [3.773, 4.828, 16.683], [8.31, 8.552, 17.678], [9.919, 9.336, 17.106], [10.463, 0.29, 13.371], [3.663, 5.973, 14.541], [5.852, 7.487, 13.407], [5.783, 1.963, 15.968], [3.154, 2.387, 16.682], [2.234, 3.327, 19.553], [9.839, 3.968, 15.285], [9.582, 5.693, 16.67], [8.225, 6.746, 15.367], [0.665, 2.634, 17.306], [2.486, 0.652, 16.422], [1.159, 1.177, 15.222], [4.281, 5.018, 12.891]]}, "run_times": ["melt and quench of 2 cells with the learned potential PET-MAD, 64 runs (170 atoms): 2,197 to 5,024 s each on 4 vCPUs (AMD EPYC, Intel Xeon).", "r²SCAN relaxation, 128 runs (170 atoms): 110 to 1,292 s each on 16 vCPUs (AMD EPYC, Intel Xeon).", "HSE06 single point, 4 runs (170 atoms): 473 to 808 s each on 16 vCPUs (AMD EPYC, Intel Xeon)."]}